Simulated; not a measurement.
{"material": "amorphous Zr₀.₉Y₀.₁O₁.₉₅ on Si", "family": "amorphous insulators on silicon, germanium and other cubic channels", "design": {"channel": "Si", "host": "Zr", "guest": "Y", "share": 0.1, "nitrogen": 0}, "what": "one periodic stack of amorphous Zr₀.₉Y₀.₁O₁.₉₅ and Si(001), with two interfaces", "formula": "Y4Zr34O90Si88", "method": "A stack is periodic, with two abrupt interfaces on Si(001), and has no native oxide, interlayer, hydrogen or fixed charge. The insulator has just enough extra anions to take the electrons of the faces' cut bonds. The insulator was melted and quenched between the faces by the learned potential PET-MAD, with every mass set to 25 u, under restraints that keep the channel whole, its back bonds free of anions, the anions apart and the film unpolarised. Then r²SCAN relaxed it for up to about eight steps at one k-point, with the channel's inner planes held, and lined up the two sides by the potentials at their atoms. The insulator's edges are medians over 6 cells of the glass alone, which PET-MAD quenched and r²SCAN relaxed. They are from PBE0 with 1/ε∞ of exact exchange, in one snapshot of PET-MAD's zero-point and 300 K vibrations. The channel's edges are HSE06's at r²SCAN's lattice, with the valence edge raised as spin–orbit coupling raises r²SCAN's. The code is our DFT code, but for the channel's lattice and spin–orbit shift and the glass's ε∞, which are VASP's.", "check_against_measurements": {"summary": "This method failed its check, against internal photoemission from one group on 12 channels and photoemission from seven groups on silicon. Between channels, a change in the insulator's conduction edge over the channel's valence edge was 0.68 eV off (root mean square), where 0.5 was allowed and predicting no change gives 0.70. A change of insulator was 0.69 eV off for electrons, against 0.64, and 0.87 for holes, against 0.92. Without silica, both were about twice as far off as predicting no change. Against internal photoemission, the conduction edges of insulators other than silica lay 0.5 eV too low on silicon, on average, and 0.5 eV too high on germanium. Barriers for holes were 0.7 eV too high on average, and Al₂O₃'s and HfO₂'s on silicon 0.9 to 2.3 eV too high. Nine of the alloy channels weren't compared, SiGe among them. The channel's gap, which the barrier for electrons subtracts, is unchecked, as are the density, the permittivity and the bonds.", "properties": {}}, "caveats": ["The potential feels no long-range field, and it sets where the ions near the interface end up, and so the interface's dipole. Melting eight pairs again in r²SCAN moved their mean barriers by up to 0.7 eV, and the standard errors leave that out.", "A stack has a gap if r²SCAN gives it over 0.3 eV at its one k-point. The others are averaged in, and the mean is unsound if they are the majority.", "By our own rule, a cell is partly crystallised if its cations' strongest Bragg peak is over half a perfect crystal's. Glassy ones have 0.15 to 0.4 of it, and some lie between.", "The hybrid's gaps of these glasses can miss those of real films by about 2 eV either way. Silica's is 9.9 eV against a measured 8.9 (Afanas'ev and Stesmans, 2000)."], "why_null": "On silicon, melts by this potential put the conduction edges of Al₂O₃, AlN and ZrO₂ 0.9 to 1.7 eV below those from internal photoemission, so such melts' barriers are left null where the cations are mostly Al or mostly Zr.", "against_photoemission": "This very pair wasn't compared. In the check's ZrO₂ on Si, the insulator's conduction edge over the channel's valence edge is 0.57 eV below the median of 3 series of measurements (whose values span 1.0 eV), and the barrier for holes is 0.30 eV above the median of 3 series of measurements (whose values span 0.6 eV). This design may miss by another amount.", "this_stack": {"electron_barrier_ev": null, "hole_barrier_ev": null, "r2scan_gap_at_one_k_point_ev": 1.009}, "mean_of_all_stacks": {"electron_barrier_ev": null, "hole_barrier_ev": null, "percent_with_a_gap": 100.0}, "partly_crystallised": false, "strongest_bragg_peak_of_the_cations": 0.347, "mean_atom_of_the_channel_faces": {"bonds_to_insulator_anions": 2.0, "bonds_to_insulator_cations": 0.0, "bonds_along_the_face": 0.0, "share_with_under_four_bonds": 0.0}, "largest_force_left_ev_angstrom": 0.083, "quench_ps": 13.8, "structure_from_learned_potential": {"lattice_angstrom": [[10.88, 0.0, 0.0], [0.0, 10.88, 0.0], [0.0, 0.0, 30.75]], "sites_fractional": [["Si", 0.0309, 0.0386, 0.441], ["Si", 0.2478, 0.2302, 0.4413], ["Si", 0.0295, 0.506, 0.4514], ["Si", 0.2287, 0.7271, 0.4469], ["Si", 0.5241, 0.0392, 0.4477], ["Si", 0.7461, 0.2315, 0.4381], ["Si", 0.5283, 0.5373, 0.4477], ["Si", 0.7388, 0.7393, 0.4463], ["Si", 0.133, 0.3758, 0.4008], ["Si", 0.3808, 0.1213, 0.3965], ["Si", 0.129, 0.8769, 0.4019], ["Si", 0.3801, 0.6322, 0.4015], ["Si", 0.6285, 0.3837, 0.4021], ["Si", 0.8823, 0.1249, 0.3937], ["Si", 0.6253, 0.8808, 0.4036], ["Si", 0.8816, 0.6212, 0.4046], ["Si", 0.0061, 0.257, 0.3535], ["Si", 0.252, 0.9966, 0.3543], ["Si", 0.9999, 0.7511, 0.357], ["Si", 0.2551, 0.5035, 0.3559], ["Si", 0.5033, 0.2567, 0.3552], ["Si", 0.7498, 0.9969, 0.3543], ["Si", 0.502, 0.7569, 0.3561], ["Si", 0.7547, 0.5035, 0.3562], ["Si", 0.125, 0.125, 0.3096], ["Si", 0.375, 0.375, 0.3096], ["Si", 0.125, 0.625, 0.3096], ["Si", 0.375, 0.875, 0.3096], ["Si", 0.625, 0.125, 0.3096], ["Si", 0.875, 0.375, 0.3096], ["Si", 0.625, 0.625, 0.3096], ["Si", 0.875, 0.875, 0.3096], ["Si", 0.0, 0.0, 0.2654], ["Si", 0.25, 0.25, 0.2654], ["Si", 0.0, 0.5, 0.2654], ["Si", 0.25, 0.75, 0.2654], ["Si", 0.5, 0.0, 0.2654], ["Si", 0.75, 0.25, 0.2654], ["Si", 0.5, 0.5, 0.2654], ["Si", 0.75, 0.75, 0.2654], ["Si", 0.125, 0.375, 0.2211], ["Si", 0.375, 0.125, 0.2211], ["Si", 0.125, 0.875, 0.2211], ["Si", 0.375, 0.625, 0.2211], ["Si", 0.625, 0.375, 0.2211], ["Si", 0.875, 0.125, 0.2211], ["Si", 0.625, 0.875, 0.2211], ["Si", 0.875, 0.625, 0.2211], ["Si", 0.0, 0.25, 0.1769], ["Si", 0.25, 0.0, 0.1769], ["Si", 0.0, 0.75, 0.1769], ["Si", 0.25, 0.5, 0.1769], ["Si", 0.5, 0.25, 0.1769], ["Si", 0.75, 0.0, 0.1769], ["Si", 0.5, 0.75, 0.1769], ["Si", 0.75, 0.5, 0.1769], ["Si", 0.125, 0.125, 0.1327], ["Si", 0.375, 0.375, 0.1327], ["Si", 0.125, 0.625, 0.1327], ["Si", 0.375, 0.875, 0.1327], ["Si", 0.625, 0.125, 0.1327], ["Si", 0.875, 0.375, 0.1327], ["Si", 0.625, 0.625, 0.1327], ["Si", 0.875, 0.875, 0.1327], ["Si", 0.9913, 0.0026, 0.0882], ["Si", 0.2465, 0.2553, 0.09], ["Si", 0.0054, 0.502, 0.0848], ["Si", 0.2499, 0.7466, 0.0877], ["Si", 0.4997, 0.9977, 0.0921], ["Si", 0.7561, 0.247, 0.0883], ["Si", 0.5042, 0.4979, 0.0904], ["Si", 0.7576, 0.7497, 0.0863], ["Si", 0.1383, 0.3794, 0.0398], ["Si", 0.3747, 0.1242, 0.0518], ["Si", 0.117, 0.8744, 0.0473], ["Si", 0.3783, 0.6146, 0.0454], ["Si", 0.6378, 0.3809, 0.0471], ["Si", 0.8681, 0.1222, 0.0391], ["Si", 0.6222, 0.8806, 0.047], ["Si", 0.8901, 0.6325, 0.038], ["Si", 0.0297, 0.2267, 0.0024], ["Si", 0.2347, 0.0142, 0.0098], ["Si", 0.0227, 0.7596, 0.991], ["Si", 0.3099, 0.4607, 0.9952], ["Si", 0.5039, 0.2494, 0.0123], ["Si", 0.6924, 0.0324, 0.9979], ["Si", 0.5243, 0.7259, 0.0071], ["Si", 0.7387, 0.5232, 0.9997], ["O", 0.815, 0.4537, 0.8373], ["Zr", 0.0799, 0.6155, 0.6695], ["O", 0.497, 0.5702, 0.7032], ["Zr", 0.1439, 0.2195, 0.7111], ["Zr", 0.2219, 0.4679, 0.7639], ["Y", 0.7136, 0.8291, 0.8039], ["Zr", 0.1912, 0.7417, 0.5553], ["O", 0.0475, 0.461, 0.6215], ["O", 0.1288, 0.0361, 0.7218], ["O", 0.1347, 0.6124, 0.4556], ["Zr", 0.6349, 0.9067, 0.6914], ["O", 0.9932, 0.0448, 0.6424], ["O", 0.2784, 0.9851, 0.6512], ["O", 0.7774, 0.2295, 0.8894], ["O", 0.0087, 0.7103, 0.5301], ["Zr", 0.2476, 0.8678, 0.705], ["Zr", 0.8104, 0.0458, 0.6189], ["Zr", 0.2344, 0.2098, 0.8246], ["O", 0.5719, 0.4547, 0.8698], ["O", 0.5804, 0.2328, 0.82], ["O", 0.3251, 0.3424, 0.7238], ["O", 0.107, 0.2221, 0.5694], ["O", 0.5901, 0.5455, 0.7788], ["Zr", 0.9333, 0.0049, 0.7126], ["O", 0.2042, 0.2265, 0.6494], ["O", 0.8228, 0.6672, 0.7787], ["O", 0.6939, 0.9496, 0.9538], ["O", 0.6939, 0.7049, 0.887], ["O", 0.8297, 0.2617, 0.4801], ["O", 0.8097, 0.4154, 0.7476], ["Zr", 0.8252, 0.7247, 0.628], ["O", 0.6759, 0.9499, 0.8627], ["O", 0.3079, 0.2188, 0.8877], ["Y", 0.3761, 0.4526, 0.881], ["Zr", 0.2021, 0.3704, 0.6056], ["O", 0.8687, 0.3624, 0.5651], ["O", 0.1395, 0.1242, 0.9956], ["O", 0.4386, 0.8128, 0.6977], ["O", 0.3431, 0.3504, 0.5628], ["O", 0.4663, 0.5055, 0.4945], ["O", 0.4088, 0.3448, 0.9855], ["Zr", 0.6942, 0.3877, 0.5971], ["Zr", 0.7699, 0.2729, 0.6981], ["O", 0.6416, 0.7799, 0.7402], ["Zr", 0.9451, 0.2358, 0.5286], ["O", 0.1232, 0.469, 0.7071], ["O", 0.0519, 0.5351, 0.7898], ["O", 0.2506, 0.0142, 0.841], ["Zr", 0.4561, 0.3951, 0.6824], ["O", 0.7707, 0.2293, 0.6321], ["Y", 0.7196, 0.5894, 0.7175], ["O", 0.8966, 0.9048, 0.7645], ["O", 0.7957, 0.8053, 0.4894], ["O", 0.3391, 0.6608, 0.8756], ["O", 0.0928, 0.0613, 0.9115], ["O", 0.1274, 0.1475, 0.4585], ["O", 0.8933, 0.6381, 0.6837], ["O", 0.9021, 0.0336, 0.865], ["O", 0.8247, 0.2282, 0.7976], ["Zr", 0.9564, 0.1959, 0.8967], ["O", 0.1945, 0.8429, 0.8943], ["O", 0.1909, 0.5472, 0.5608], ["O", 0.3109, 0.8481, 0.769], ["Zr", 0.2773, 0.0401, 0.9053], ["O", 0.1147, 0.9153, 0.5676], ["O", 0.0164, 0.6929, 0.6115], ["O", 0.3075, 0.5256, 0.9468], ["Zr", 0.4482, 0.0798, 0.6378], ["O", 0.3513, 0.1016, 0.5805], ["Zr", 0.9502, 0.37, 0.7961], ["Zr", 0.6625, 0.3904, 0.7965], ["Zr", 0.7252, 0.5246, 0.8891], ["Zr", 0.7288, 0.1211, 0.8396], ["O", 0.6837, 0.4232, 0.6669], ["O", 0.9963, 0.7854, 0.8392], ["O", 0.771, 0.4823, 0.9502], ["O", 0.6417, 0.0166, 0.7832], ["O", 0.9568, 0.2132, 0.7111], ["O", 0.5056, 0.7824, 0.8161], ["Zr", 0.9205, 0.8751, 0.5297], ["Zr", 0.5186, 0.1363, 0.7614], ["O", 0.2918, 0.9501, 0.9662], ["O", 0.5917, 0.2784, 0.557], ["O", 0.7542, 0.0826, 0.703], ["O", 0.045, 0.2857, 0.8503], ["O", 0.4735, 0.7653, 0.9582], ["O", 0.4955, 0.2496, 0.6456], ["Zr", 0.3351, 0.8301, 0.8353], ["O", 0.0021, 0.4511, 0.5007], ["O", 0.0858, 0.7692, 0.7214], ["O", 0.2597, 0.7726, 0.4962], ["O", 0.1473, 0.6935, 0.9728], ["O", 0.6324, 0.6292, 0.9939], ["O", 0.4686, 0.0408, 0.4967], ["O", 0.426, 0.9118, 0.8905], ["O", 0.6494, 0.7347, 0.6548], ["Zr", 0.9876, 0.7238, 0.778], ["O", 0.9591, 0.828, 0.9491], ["O", 0.8764, 0.0897, 0.56], ["O", 0.8216, 0.8705, 0.5852], ["O", 0.3322, 0.4736, 0.6405], ["O", 0.8258, 0.8925, 0.6707], ["O", 0.972, 0.0081, 0.4882], ["O", 0.5999, 0.2925, 0.7356], ["Zr", 0.0093, 0.8966, 0.8902], ["O", 0.368, 0.7021, 0.5767], ["Zr", 0.4639, 0.7026, 0.7551], ["Zr", 0.6015, 0.8547, 0.9088], ["Zr", 0.9759, 0.5375, 0.564], ["O", 0.5944, 0.1471, 0.9877], ["O", 0.5444, 0.5142, 0.596], ["Zr", 0.2938, 0.7304, 0.9346], ["O", 0.2412, 0.7178, 0.6631], ["O", 0.2944, 0.3881, 0.8222], ["O", 0.6359, 0.1396, 0.4538], ["O", 0.3322, 0.2639, 0.4827], ["O", 0.6362, 0.6362, 0.4612], ["O", 0.3446, 0.1501, 0.7785], ["O", 0.6124, 0.994, 0.6293], ["Y", 0.4433, 0.6734, 0.6428], ["Zr", 0.1522, 0.064, 0.6044], ["O", 0.9834, 0.272, 0.9553], ["Zr", 0.4373, 0.2001, 0.5321], ["Zr", 0.403, 0.5229, 0.554], ["O", 0.3162, 0.6143, 0.7776], ["O", 0.1196, 0.29, 0.7735], ["O", 0.4961, 0.0436, 0.7038], ["O", 0.802, 0.5714, 0.5902]]}, "structure_after_r2scan": {"lattice_angstrom": [[10.88, 0.0, 0.0], [0.0, 10.88, 0.0], [0.0, 0.0, 30.75]], "sites_fractional": [["Si", 0.0246, 0.038, 0.4396], ["Si", 0.2434, 0.2302, 0.4382], ["Si", 0.021, 0.5101, 0.4481], ["Si", 0.2231, 0.7282, 0.4447], ["Si", 0.5206, 0.039, 0.4451], ["Si", 0.7428, 0.2306, 0.4352], ["Si", 0.5243, 0.5365, 0.4455], ["Si", 0.7333, 0.7387, 0.4433], ["Si", 0.1278, 0.377, 0.4001], ["Si", 0.3789, 0.1222, 0.3949], ["Si", 0.1239, 0.8771, 0.4012], ["Si", 0.3769, 0.6329, 0.4007], ["Si", 0.6249, 0.3836, 0.4013], ["Si", 0.8796, 0.1247, 0.3919], ["Si", 0.6205, 0.8803, 0.4022], ["Si", 0.877, 0.6223, 0.4027], ["Si", 0.0055, 0.2559, 0.3526], ["Si", 0.25, 0.9959, 0.3537], ["Si", 0.9983, 0.7502, 0.3559], ["Si", 0.253, 0.5028, 0.3553], ["Si", 0.5028, 0.256, 0.3542], ["Si", 0.7476, 0.9955, 0.3535], ["Si", 0.5004, 0.7554, 0.3549], ["Si", 0.7523, 0.5021, 0.3552], ["Si", 0.125, 0.125, 0.3096], ["Si", 0.375, 0.375, 0.3096], ["Si", 0.125, 0.625, 0.3096], ["Si", 0.375, 0.875, 0.3096], ["Si", 0.625, 0.125, 0.3096], ["Si", 0.875, 0.375, 0.3096], ["Si", 0.625, 0.625, 0.3096], ["Si", 0.875, 0.875, 0.3096], ["Si", 0.0, 0.0, 0.2654], ["Si", 0.25, 0.25, 0.2654], ["Si", 0.0, 0.5, 0.2654], ["Si", 0.25, 0.75, 0.2654], ["Si", 0.5, 0.0, 0.2654], ["Si", 0.75, 0.25, 0.2654], ["Si", 0.5, 0.5, 0.2654], ["Si", 0.75, 0.75, 0.2654], ["Si", 0.125, 0.375, 0.2211], ["Si", 0.375, 0.125, 0.2211], ["Si", 0.125, 0.875, 0.2211], ["Si", 0.375, 0.625, 0.2211], ["Si", 0.625, 0.375, 0.2211], ["Si", 0.875, 0.125, 0.2211], ["Si", 0.625, 0.875, 0.2211], ["Si", 0.875, 0.625, 0.2211], ["Si", 0.0, 0.25, 0.1769], ["Si", 0.25, 0.0, 0.1769], ["Si", 0.0, 0.75, 0.1769], ["Si", 0.25, 0.5, 0.1769], ["Si", 0.5, 0.25, 0.1769], ["Si", 0.75, 0.0, 0.1769], ["Si", 0.5, 0.75, 0.1769], ["Si", 0.75, 0.5, 0.1769], ["Si", 0.125, 0.125, 0.1327], ["Si", 0.375, 0.375, 0.1327], ["Si", 0.125, 0.625, 0.1327], ["Si", 0.375, 0.875, 0.1327], ["Si", 0.625, 0.125, 0.1327], ["Si", 0.875, 0.375, 0.1327], ["Si", 0.625, 0.625, 0.1327], ["Si", 0.875, 0.875, 0.1327], ["Si", 0.9905, 0.0022, 0.0877], ["Si", 0.2471, 0.2529, 0.0888], ["Si", 0.0056, 0.5001, 0.0839], ["Si", 0.2484, 0.7464, 0.0872], ["Si", 0.4989, 0.9974, 0.0911], ["Si", 0.7559, 0.2468, 0.0871], ["Si", 0.5039, 0.4973, 0.0899], ["Si", 0.7562, 0.7496, 0.0856], ["Si", 0.1353, 0.3735, 0.0374], ["Si", 0.3718, 0.1198, 0.0493], ["Si", 0.1134, 0.8724, 0.0459], ["Si", 0.3741, 0.6105, 0.0443], ["Si", 0.6337, 0.3783, 0.0455], ["Si", 0.8659, 0.1186, 0.0371], ["Si", 0.6181, 0.877, 0.0453], ["Si", 0.8849, 0.6277, 0.0367], ["Si", 0.0277, 0.2196, 0.9986], ["Si", 0.2299, 0.0104, 0.0071], ["Si", 0.0148, 0.7555, 0.9908], ["Si", 0.3071, 0.4558, 0.9935], ["Si", 0.5008, 0.2463, 0.01], ["Si", 0.6864, 0.028, 0.9955], ["Si", 0.5193, 0.7203, 0.0057], ["Si", 0.732, 0.5198, 0.9973], ["O", 0.7946, 0.4459, 0.8346], ["Zr", 0.0568, 0.6137, 0.666], ["O", 0.479, 0.5652, 0.7001], ["Zr", 0.1422, 0.1945, 0.7139], ["Zr", 0.1982, 0.4607, 0.7611], ["Y", 0.6887, 0.8201, 0.8018], ["Zr", 0.1762, 0.7383, 0.5526], ["O", 0.0316, 0.458, 0.6181], ["O", 0.1069, 0.0131, 0.7193], ["O", 0.1303, 0.6125, 0.4524], ["Zr", 0.6123, 0.8984, 0.6898], ["O", 0.9701, 0.0328, 0.6396], ["O", 0.2574, 0.9809, 0.6497], ["O", 0.7544, 0.223, 0.8858], ["O", 0.9963, 0.7105, 0.5267], ["Zr", 0.2252, 0.8569, 0.7026], ["Zr", 0.7866, 0.0354, 0.6174], ["Zr", 0.2078, 0.2017, 0.8232], ["O", 0.5556, 0.4468, 0.8649], ["O", 0.5466, 0.2209, 0.8178], ["O", 0.3065, 0.3397, 0.7219], ["O", 0.0898, 0.2155, 0.5685], ["O", 0.5688, 0.5313, 0.7749], ["Zr", 0.9124, 0.9951, 0.7099], ["O", 0.1792, 0.2193, 0.6502], ["O", 0.7994, 0.6583, 0.7767], ["O", 0.6852, 0.9481, 0.9499], ["O", 0.678, 0.6989, 0.883], ["O", 0.8266, 0.2618, 0.4772], ["O", 0.7903, 0.4055, 0.7449], ["Zr", 0.8001, 0.7169, 0.6244], ["O", 0.6417, 0.9432, 0.8592], ["O", 0.2849, 0.2077, 0.8848], ["Y", 0.3579, 0.4471, 0.8782], ["Zr", 0.1864, 0.3648, 0.6059], ["O", 0.8522, 0.3569, 0.5625], ["O", 0.1401, 0.1203, 0.9877], ["O", 0.4166, 0.8051, 0.6945], ["O", 0.3232, 0.3467, 0.5612], ["O", 0.4597, 0.5014, 0.4919], ["O", 0.4075, 0.3414, 0.982], ["Zr", 0.679, 0.3827, 0.5947], ["Zr", 0.7524, 0.2607, 0.6968], ["O", 0.6199, 0.7693, 0.7374], ["Zr", 0.9282, 0.2239, 0.5281], ["O", 0.1076, 0.4762, 0.7045], ["O", 0.0265, 0.5244, 0.7875], ["O", 0.2457, 0.0055, 0.8374], ["Zr", 0.4413, 0.3878, 0.6815], ["O", 0.7543, 0.2222, 0.6305], ["Y", 0.6988, 0.5791, 0.7153], ["O", 0.8719, 0.894, 0.7617], ["O", 0.7905, 0.8099, 0.4853], ["O", 0.3185, 0.6516, 0.8732], ["O", 0.0728, 0.0494, 0.9049], ["O", 0.1266, 0.1429, 0.4544], ["O", 0.8691, 0.6296, 0.6798], ["O", 0.8725, 0.0203, 0.8636], ["O", 0.7905, 0.2223, 0.795], ["Zr", 0.9329, 0.1837, 0.8945], ["O", 0.1754, 0.8353, 0.8915], ["O", 0.1725, 0.5444, 0.5582], ["O", 0.2897, 0.8339, 0.766], ["Zr", 0.2589, 0.0293, 0.903], ["O", 0.0978, 0.9121, 0.5654], ["O", 0.9908, 0.6884, 0.6079], ["O", 0.3011, 0.5212, 0.9448], ["Zr", 0.4264, 0.0715, 0.6358], ["O", 0.3317, 0.0954, 0.5785], ["Zr", 0.9254, 0.3606, 0.7926], ["Zr", 0.6372, 0.3789, 0.7962], ["Zr", 0.7085, 0.5178, 0.8867], ["Zr", 0.701, 0.1117, 0.8381], ["O", 0.6614, 0.4124, 0.6657], ["O", 0.9793, 0.777, 0.8362], ["O", 0.7606, 0.4762, 0.9471], ["O", 0.6122, 0.0087, 0.7788], ["O", 0.9414, 0.1943, 0.7113], ["O", 0.4843, 0.7703, 0.8122], ["Zr", 0.9086, 0.8769, 0.5281], ["Zr", 0.4854, 0.128, 0.7595], ["O", 0.2822, 0.9396, 0.9632], ["O", 0.5759, 0.2743, 0.5552], ["O", 0.7333, 0.0733, 0.6988], ["O", 0.0224, 0.2645, 0.8457], ["O", 0.4636, 0.7591, 0.9569], ["O", 0.468, 0.2423, 0.6436], ["Zr", 0.315, 0.817, 0.8333], ["O", 0.9857, 0.4601, 0.4971], ["O", 0.0638, 0.7564, 0.7188], ["O", 0.2487, 0.7737, 0.4947], ["O", 0.1374, 0.6892, 0.9703], ["O", 0.6285, 0.628, 0.9889], ["O", 0.4633, 0.0429, 0.4941], ["O", 0.4064, 0.8925, 0.8893], ["O", 0.626, 0.7289, 0.6514], ["Zr", 0.9645, 0.7145, 0.7758], ["O", 0.9466, 0.8195, 0.9484], ["O", 0.8534, 0.0809, 0.5581], ["O", 0.8013, 0.8632, 0.582], ["O", 0.3161, 0.4671, 0.6396], ["O", 0.8018, 0.8838, 0.6677], ["O", 0.9645, 0.0153, 0.4878], ["O", 0.5761, 0.2788, 0.7336], ["Zr", 0.9881, 0.8845, 0.8886], ["O", 0.3531, 0.6941, 0.5732], ["Zr", 0.4413, 0.6931, 0.7519], ["Zr", 0.5865, 0.8461, 0.9086], ["Zr", 0.9604, 0.5348, 0.5603], ["O", 0.591, 0.1448, 0.9843], ["O", 0.5266, 0.508, 0.5931], ["Zr", 0.2826, 0.7274, 0.9332], ["O", 0.2168, 0.717, 0.6572], ["O", 0.2731, 0.3755, 0.8201], ["O", 0.6364, 0.1343, 0.4505], ["O", 0.3245, 0.2647, 0.4806], ["O", 0.6323, 0.6351, 0.4593], ["O", 0.2954, 0.1423, 0.7674], ["O", 0.5903, 0.9855, 0.627], ["Y", 0.4235, 0.6658, 0.6394], ["Zr", 0.1306, 0.0584, 0.6038], ["O", 0.9744, 0.2611, 0.9514], ["Zr", 0.4207, 0.1952, 0.5307], ["Zr", 0.3877, 0.5171, 0.5502], ["O", 0.2978, 0.6024, 0.7765], ["O", 0.0953, 0.2871, 0.7699], ["O", 0.4742, 0.0366, 0.7018], ["O", 0.7814, 0.565, 0.5863]]}, "definitions": "The barrier for holes is the channel's valence edge less the insulator's, and that for electrons is the insulator's conduction edge less the channel's. By our own rule, the glass's valence edge passes over one filled level for every 20 anions, which in oxides usually puts it 0.2 to 0.7 eV under the highest, and with nitrogen can put it further. Its conduction edge passes over up to as many empty levels that are spread over fewer than ten atoms.", "run_times": ["r²SCAN and HSE06 on the channel's crystal in our DFT code (8 atoms): 26 s on 16 vCPUs (Intel Xeon).", "melt, quench and vibrations of the glass with PET-MAD, 6 runs (103 atoms): 875 to 2,463 s each on 4 vCPUs (AMD EPYC, Intel Xeon).", "r²SCAN relaxation of the glass in our DFT code, 6 runs (103 atoms): 186 to 377 s each on 16 vCPUs (AMD EPYC).", "levels of the glass in our DFT code, once with HSE06 and twice with dielectric-dependent PBE0, 6 runs (103 atoms): 260 to 349 s each on 16 vCPUs (AMD EPYC, Intel Xeon).", "melt and quench of the insulator on the channel with PET-MAD, 10 runs (216 atoms): 528 to 1,448 s each on 16 vCPUs (AMD EPYC, Intel Xeon).", "r²SCAN relaxation of the stack in our DFT code, 10 runs (216 atoms): 92 to 184 s each on 16 vCPUs (AMD EPYC, Intel Xeon)."]}